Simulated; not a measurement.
{"formula": "NpN", "space_group": "Fm-3m", "property": "magnetic ground state among collinear orders", "method": {"name": "r²SCAN", "program": "dft", "known_error": "On compounds of Ce, Yb and the actinides in our tests, it told rightly whether a magnet has a net moment or is an antiferromagnet in 29 of 41, and gave moments to 30 of 43 that have no magnetic order."}, "notes": ["The moments are spins alone, and a site's is that within a sphere whose radius is about 0.4 of its atom's shortest bond.", "The polarisation is averaged over about 0.1 eV.", "A partly filled 5f shell has several states in r²SCAN, and a calculation can end in one that is up to 0.1 eV per atom above the lowest, with another gap and another ranking of the magnetic orders. In our tests, r²SCAN's volumes for metals with moments on uranium, plutonium or americium ran from 6% too small to 15% too large.", "The moments on neptunium are the spins alone, without the orbital moment, which opposes the spin and is usually as large or larger. The real moments on neptunium, and their order, may be quite different, and in many such metals they vanish.", "The fillings of the 5f orbitals in these states weren't compared, so some of the difference between them may not be a coupling of the spins.", "Spin–orbit coupling, which is left out, splits the 5f bands of neptunium, and DFT can miss strong correlation in them, so the real states at the Fermi level may be quite different.", "r²SCAN can give a metal moments that are too large, or that the real one lacks, and can choose the wrong order."], "caution": "Some of these results are doubtful; see the notes after them.", "values": {"magnetic_order": "ferromagnetic", "kind_of_order_is_decided_in_this_method": true, "net_moment_μB_per_formula_unit": 3.72, "magnetisation_T": 1.4, "site_moments_μB": {"Np": 3.18, "N": -0.18}, "spin_polarisation_at_fermi_level_percent": 57, "list_of_orders": [{"order": "parallel spins", "energy_meV_per_magnetic_atom": 0}, {"order": "spins opposed in 1/6 of the Np–Np pairs at 3.50 Å and half at 4.99 Å", "energy_meV_per_magnetic_atom": 25}, {"order": "spins opposed in 1/3 of the Np–Np pairs at 3.50 Å and 2/3 at 4.99 Å", "energy_meV_per_magnetic_atom": 43}, {"order": "spins opposed in 1/3 of the Np–Np pairs at 3.50 Å and all at 4.99 Å", "energy_meV_per_magnetic_atom": 56}]}, "measured": ["The measured magnetic order is ferromagnetic, on a polycrystal, at low temperature (Aldred et al., Physical Review B, 1974).", "The measured ordered moment of its Np atoms is 1.4 μB, on a polycrystal (Aldred et al., Physical Review B, 1974). In Np the orbital moment opposes the spin and is often the larger, so the measured moment can't be compared with a calculated spin, and any nearness of the two is chance.", "A real order can be non-collinear, or repeat over a longer distance than any of the few arrangements that are calculated.", "An ordered moment that is measured by neutrons includes the orbital part, and in an antiferromagnet is lowered by zero-point fluctuations of the spins, while a calculated one is the spin within a sphere.", "Measured: ordered moment 1.4 μB (for Np).", "Measured: saturation moment per atom 0.7 μB (NaCl type, extrapolated to 0 K).", "Measured: saturation moment per atom 0.7 μB (NaCl type)."], "structure": {"cell": {"a": 4.988}, "sites": [["Np", "4a", 0, 0, 0], ["N", "4b", 0.5, 0.5, 0.5]], "relaxed_in": "r²SCAN", "starting_structure": "a calculated one from the Materials Project"}, "ground_state": {"method": "r²SCAN", "program": "dft", "energy_above_hull_meV_per_atom": null}, "notes_on_the_results": {"notes": ["By their coarse meshes of k-points, the list's energies can be several meV off.", "The pairs that N bridges at over 140° are Np–N–Np at 4.99 Å (180°).", "This is the lowest state found from eight collinear starts. The list's distances and energies, per Np, are from rougher runs with fewer k-points, on the structure relaxed from parallel spins. With the two compared states relaxed and with the full k-points, the best other state of short period (spins opposed in 1/3 of the pairs at 3.50 Å and all at 4.99 Å) lies 39 meV per Np higher. An order that turns over less often, as with two layers up and two down, or unevenly, as with one spin in four, lies closer to parallel spins, at +22 meV per Np with the full k-points, but isn't counted as the best other state. The list leaves out further states, from +57 up.", "The best other state, which lay at +56 meV per Np in the rougher runs, has relaxed into a structure that differs from the ground state's by a strain of up to 2.7%. Whether parallel spins would gain by that change too isn't known.", "An order of the f orbitals strains the crystal by up to 1.6%, which is averaged out in the structure that is given.", "The f electrons can settle in several states here, and a plain start needn't reach the lowest. So after a first relaxation and search of the magnetic orders, the DFT code searched for it, on coarse settings and with no symmetry imposed. The r²SCAN structure and order were then found again, starting from that search's orbitals, which may have less symmetry than the structure that is given. A lower state may still exist, as in a larger cell. The starts and orders that this record tells of are the second search's. Each search of the orbitals was also tried with a negligible U, of 10⁻⁶ eV, which can change where it ends. The crystal isn't compared with competing phases, since their orbitals weren't searched in that way. The ground state wasn't run with spin–orbit coupling, since such a run can't be started from chosen orbitals here."]}}